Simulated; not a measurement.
{"reaction": "SeH(vinyl) → Se + C2H4", "what": "Reductive elimination of H–vinyl from hydrido(vinyl)selenium, in the gas", "ligands": {"vinyl": "vinyl"}, "about": "Each species is calculated as one uncharged molecule in vacuum, in its lowest form found, whatever its form in a real solid, liquid or vapour. Molecules are chosen to fill series, and some have never been made.", "series": ["Reductive elimination of H–vinyl from MH(vinyl), in the gas", "Reductive elimination of H–X from SeHX, in the gas"], "method": {"program": "The DFT code, in Gaussian basis sets, with all electrons and scalar relativity (X2C).", "structures": "Shapes, conformers and spins were searched with the learned potential OrbMol-v2. The lowest few of each spin were then relaxed in PBE0-D3(BJ), which also gave the harmonic vibrations. That used x2c-TZVPPall on C and H, and the energies' basis on other atoms.", "energies": "Single points on those structures, each with a search for lower electronic states, in x2c-TZVPPall (quadruple zeta from K on) with added diffuse functions, and with no counterpoise correction. Open shells are unrestricted, and so is a singlet where that lowers it. Each species has the spin that is lowest in ωB97M-V, which is the main method. ωB97M(2) is a double hybrid.", "CCSD(T)": "On restricted Hartree–Fock orbitals, in x2c-TZVPPall, plus MP2's change on going to x2c-QZVPPall with added diffuse functions. Hf to Hg instead have cc-pwCVTZ-PP and cc-pwCVQZ-PP, with core potentials. The valence is correlated, with any shells just under it, and the rest is frozen. It isn't extrapolated to a complete basis.", "thermal_terms": "An ideal gas at 1 bar, of rigid rotors with PBE0-D3(BJ)'s unscaled harmonic vibrations. The entropy of modes under about 100 cm⁻¹ is damped by Grimme's formula. Only one conformer counts, so entropies and free energies of floppy molecules are rough. All the methods share these terms, and the spin–orbit shift.", "charges_and_bond_orders": "Intrinsic charges and spin populations come from the DFT code's own form of intrinsic atomic orbitals, and bond orders are Wiberg–Mayer indices in similar orbitals.", "spin_orbit_coupling": "Only degenerate radicals' first-order lowering is counted, from their PBE0 orbitals, or for a free atom from the DFT code's built-in PBE atom."}, "check_against_measurements": "This reaction counts as unchecked, as the check had too few cases like it. On 16 measured enthalpies of reductive elimination (of H2, CH4, SiH4 or a halogen, mostly from groups 13 and 14), ωB97M-V is off by a mean of 11 kJ/mol (3.7%), and passes the marks that were set beforehand.", "check_of_the_search": "Of 139 random reactions that were searched again, with 2.5 times the effort and other random starts, 0 of 263 species and 2 of 32 saddles came out over 4 kJ/mol lower. The largest fall in a barrier was 41 kJ/mol (13%). The reaction enthalpies moved by a mean of 0.1 kJ/mol (0.04%). That leaves out 1 whose repeat hadn't ended.", "doubts": ["Some of these results are doubtful; see the notes after them."], "products_less_reactants": {"enthalpy_at_298_K_kJ_per_mol": {"ωB97M-V": 151.7, "PBE0-D3(BJ)": 169.1, "r²SCAN-D4": 171.1, "ωB97M(2)": 160.9, "CCSD(T)": 154.6}, "agreement": "The 5 values agree on its sign. They span 19 kJ/mol, or 13% of ωB97M-V's.", "its_parts_kJ_per_mol": {"ωB97M-V electronic energy": 157.5, "spin–orbit shift": -12.1, "PBE0-D3(BJ) zero-point energy": 3.4, "heating to 298 K": 2.9}, "PBE0-D3(BJ)_entropy_at_298_K_J_per_mol_K": 110, "ωB97M-V_Gibbs_energy_at_1_bar_kJ_per_mol": {"298 K": 119, "500 K": 97, "700 K": 76}, "D3(BJ)_dispersion's_part_of_PBE0's_value_kJ_per_mol": 6.1}, "barrier": {"path": "One step, in the reactant's spin, in which a hydrogen moves from the centre to the ligand, which leaves. No other mechanism was searched, and one may be faster. No saddle in the product's spin was searched, nor the crossing to it, so the real rate may be higher or lower by powers of ten.", "search": "It's the lowest found in 24 tries with the learned potential OrbMol-v2, refined in PBE0-D3(BJ). It was followed downhill to both sides in PBE0-D3(BJ) too.", "check_against_measurements": "This reaction counts as unchecked, as the check had too few cases like it. A check on 9 measured activation energies (of β-hydride elimination from alkyls of B, Al and Ga, and of the decay of SiH4, Si2H6 and GeH4) missed its marks, as only 5 gave a saddle in PBE0. With ωB97M-V added for such saddles, 9 of the same cases give one, and ωB97M-V is off by a mean of 10 kJ/mol (6.3%), and most on Si2H6, whose saddle lies under its products. Its changes between like molecules are 83% off, and too few are clear for a verdict.", "notes": ["The saddle is a singlet, and leads to products of that spin or to their complex. Reaching the triplet product needs a change of spin, and a saddle in that spin may lie lower."], "from_the_separate_reactants_to_the_saddle_without_tunnelling": {"enthalpy_at_298_K_kJ_per_mol": {"ωB97M-V": 189.1, "PBE0-D3(BJ)": 170.4, "r²SCAN-D4": 162.7, "ωB97M(2)": 195.4, "CCSD(T)": 175.9}, "agreement": "The 5 values agree on its sign. They span 33 kJ/mol, or 17% of ωB97M-V's.", "its_parts_kJ_per_mol": {"ωB97M-V electronic energy": 194.3, "spin–orbit shift": 0.0, "PBE0-D3(BJ) zero-point energy": -4.5, "heating to 298 K": -0.7}, "PBE0-D3(BJ)_entropy_at_298_K_J_per_mol_K": 2, "ωB97M-V_Gibbs_energy_at_1_bar_kJ_per_mol": {"298 K": 188, "500 K": 188, "700 K": 189}, "D3(BJ)_dispersion's_part_of_PBE0's_value_kJ_per_mol": 0.5}, "saddle_in_PBE0-D3(BJ)": {"imaginary_wavenumber_cm⁻¹": 833, "breaking": [{"bond": "Se–H", "length_Å": 1.932, "order": 0.19}, {"bond": "Se–C", "length_Å": 1.956, "order": 0.94}], "forming": [{"bond": "C–H", "length_Å": 1.161, "order": 0.7}], "moving_hydrogen's_intrinsic_charge_e": 0.26, "centre's_intrinsic_charge_e": -0.14, "atoms_Å": "Se 0.000 0.000 0.000; H -1.265 -0.020 1.460; C -1.705 2.006 1.395; C -0.733 1.011 1.505; H -1.824 2.750 2.173; H -2.375 2.034 0.545; H -0.081 1.039 2.371"}}, "rates": {"method": "Transition-state theory for this one path, with no tunnelling or recrossing. It's capped where the step or its reverse would outrun the collisions of hard spheres 5 Å across. No saddle in the product's spin was searched, nor the crossing to it, so the real rate may be higher or lower by powers of ten. It's the forward rate alone, in the high-pressure limit, so a small molecule at a reactor's pressure can be far slower, and a surface far faster. The rates aren't checked against measurements, and an error of 10 kJ/mol changes one 8-fold at 300 °C. The methods share their entropies, whose error can be tenfold too, and isn't in the spread.", "200 °C": {"log10_of_the_rate_per_s": {"ωB97M-V": -7.8, "PBE0-D3(BJ)": -5.7, "r²SCAN-D4": -4.9, "ωB97M(2)": -8.5, "CCSD(T)": -6.3}, "spread_across_methods_in_powers_of_ten": 3.6, "in_ωB97M-V": {"set_by": "the saddle", "ΔH_kJ_per_mol": 188, "log10_of_the_prefactor_of_exp(−ΔH/RT)_per_s": 13.0}}, "300 °C": {"log10_of_the_rate_per_s": {"ωB97M-V": -4.1, "PBE0-D3(BJ)": -2.4, "r²SCAN-D4": -1.7, "ωB97M(2)": -4.7, "CCSD(T)": -2.9}, "spread_across_methods_in_powers_of_ten": 3.0, "in_ωB97M-V": {"set_by": "the saddle", "ΔH_kJ_per_mol": 188, "log10_of_the_prefactor_of_exp(−ΔH/RT)_per_s": 13.0}}, "400 °C": {"log10_of_the_rate_per_s": {"ωB97M-V": -1.5, "PBE0-D3(BJ)": 0.0, "r²SCAN-D4": 0.6, "ωB97M(2)": -2.0, "CCSD(T)": -0.5}, "spread_across_methods_in_powers_of_ten": 2.5, "in_ωB97M-V": {"set_by": "the saddle", "ΔH_kJ_per_mol": 187, "log10_of_the_prefactor_of_exp(−ΔH/RT)_per_s": 13.0}}}, "species": [{"species": "SeH(vinyl)", "name": "hydrido(vinyl)selenium", "formula": "C2H4Se", "spin": "singlet", "starts_relaxed": {"by the learned potential": 32, "by DFT, until clearly higher": 4}, "in_PBE0-D3(BJ)": {"bonds_to_the_centre": [{"ligand": "H", "count": 1, "distances_Å": {"Se–H": 1.466}, "bond_order": 0.98, "relaxed_force_constant_N_per_m": 345, "ligand's_intrinsic_charge_e": 0.07}, {"ligand": "vinyl", "count": 1, "distances_Å": {"Se–C": 1.889}, "bond_order": 1.07, "relaxed_force_constant_N_per_m": 295, "ligand's_intrinsic_charge_e": -0.13}], "angles_degrees": {"C–Se–H": [95]}, "centre's_charge_e": {"intrinsic": 0.06, "Bader": 0.26}, "dipole_moment_D": 0.67, "highest_filled_level_eV": -6.4, "orbital_gap_eV": 6.08, "zero_point_energy_kJ_per_mol": 130.8, "entropy_at_298_K_J_per_mol_K": 286, "strongest_harmonic_infrared_bands_[cm⁻¹,km/mol]": [[574, 21], [912, 41], [992, 18], [1041, 18], [1667, 46]], "atoms_Å": "Se 0.000 0.000 0.000; H -1.261 0.082 -0.743; C -1.470 2.209 1.159; C -0.382 1.454 1.145; H -1.562 3.017 1.875; H -2.295 2.055 0.474; H 0.431 1.627 1.841"}}, {"species": "Se", "name": "selenium atom", "formula": "Se", "spin": "triplet", "⟨S²⟩_in_ωB97M-V": 2.003, "spins_tried": ["singlet", "triplet"], "electronic_energies_of_other_low_spins_over_this_one_kJ_per_mol": {"broken-symmetry singlet (a mixture of spins, with ⟨S²⟩ = 1.01 in ωB97M-V)": {"ωB97M-V": 37.3, "PBE0-D3(BJ)": 37.9, "r²SCAN-D4": 34.9, "ωB97M(2)": 42.4}}, "in_PBE0-D3(BJ)": {"centre's_intrinsic_spin_population": 2.0, "dipole_moment_D": 0.0, "highest_filled_level_eV": -6.86, "orbital_gap_eV": 2.66, "zero_point_energy_kJ_per_mol": 0.0, "entropy_at_298_K_J_per_mol_K": 177, "atoms_Å": "Se 0.000 0.000 0.000"}}, {"species": "C2H4", "name": "ethylene", "formula": "C2H4", "smiles": "C=C", "spin": "singlet"}], "notes_on_the_results": {"doubts": ["In ωB97M-V, the saddle is a mixture of spins (⟨S²⟩ is 0.49, against 0.00 for a pure singlet), and its energy isn't corrected for that."]}, "run_times": ["search over shapes, conformers and spins, with the learned potential OrbMol-v2, 2 runs (6 to 7 atoms): 14 to 53 s each on 4 vCPUs (AMD EPYC, Intel Xeon).", "PBE0-D3(BJ) relaxations and vibrations, in the DFT code, 3 runs (1 to 7 atoms): 10 to 133 s each on 4 vCPUs (AMD EPYC).", "single points in four functionals, with PBE0's charges and bond orders, in the DFT code, 5 runs (1 to 7 atoms): 11 to 59 s each on 4 vCPUs (AMD EPYC).", "CCSD(T) in a triple-zeta basis, and MP2 in a quadruple-zeta one, in the DFT code, 2 runs (7 atoms): 20 s each on 8 vCPUs (AMD EPYC).", "CCSD(T) in a triple-zeta basis, and MP2 in a quadruple-zeta one, in the DFT code, 2 runs (1 to 6 atoms): 5 to 7 s each on 4 vCPUs (AMD EPYC).", "search for the saddle point, with the learned potential OrbMol-v2 (7 atoms): 73 s on 4 vCPUs (AMD EPYC).", "PBE0-D3(BJ) saddle search and vibrations, in the DFT code (7 atoms): 258 s on 4 vCPUs (AMD EPYC)."]}